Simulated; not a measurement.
{"formula": "Pu2N2Te", "space_group": "I4/mmm", "property": "band gap", "method": {"name": "HSE06, without phonons or spin–orbit coupling", "program": "dft"}, "notes": ["HSE06 exaggerates a metal's splitting of the spins, and can make a half-metal of one that really has no such gap, or no moments.", "The calculation keeps the crystal's symmetry, so it could miss a gap that needs orbitals or charges to order, or atoms to pair.", "The remaining notes are on the crystal's structure and ground state.", "A partly filled 5f shell has several states in r²SCAN, and a calculation can end in one that is up to 0.1 eV per atom above the lowest, with another gap and another ranking of the magnetic orders. In our tests, r²SCAN's volumes for metals with moments on plutonium ran from 6% too small to 10% too large.", "The ground state's moments on plutonium are the spins alone, without the orbital moments that spin–orbit coupling brings. The real moments on plutonium, and their order, may be quite different, and in many such metals they vanish.", "DFT can miss strong correlation in the 5f bands of plutonium, so the real states at the Fermi level may be quite different.", "r²SCAN can give a metal moments that are too large, or that the real one lacks, and can choose the wrong order."], "caution": "Some of these results are doubtful; see the notes after them.", "structure": {"cell": {"a": 3.92, "c": 12.647}, "sites": [["Pu", "4e", 0, 0, 0.3371], ["N", "4d", 0, 0.5, 0.25], ["Te", "2a", 0, 0, 0]], "relaxed_in": "r²SCAN", "starting_structure": "a guess, made by putting other elements into another crystal's structure, and relaxing or resizing it with learned potentials"}, "values": {"band_gap_eV": 0.0, "gap_of_one_spin_eV": 2.68}, "ground_state": {"method": "r²SCAN", "program": "dft", "energy_above_hull_meV_per_atom": 0, "band_gap_eV": 0.0, "band_gap_with_spin_orbit_eV": 0.0, "magnetic_order": "ferromagnetic"}, "notes_on_the_results": {"notes": ["The bands touch, cross or nearly do, so any gap is under 0.05 eV.", "The band edges aren't followed once the gap has closed, so how far the bands overlap or have crossed is unknown.", "It is a half-metal in HSE06: the minority spin has a gap of 2.68 eV, with the Fermi level about 0.5 eV above the gap's lower edge.", "HSE06's state is the lower of two that were found with the d or f orbitals filled differently, by 3 meV per atom.", "In r²SCAN it is a half-metal too.", "The remaining notes are on the crystal's structure and ground state.", "Spin–orbit coupling takes the ground state's density of states at the Fermi level from 0.36 to 0.26 per eV per atom."], "on_the_method": {"known_error": "In our tests HSE06 and r²SCAN disagreed on which magnets are half-metals, as on Co₂MnSi and Co₂FeSi, and we have no test of one spin's gap against measurement."}}, "run_times": {"this_property": ["HSE06 single point with band energies, 3 runs (5 atoms, 147 k-points, spin-polarised): from 9.8 min (bands at 14 k-points) to 12 min (bands at 15 k-points) on 16 vCPUs (AMD EPYC), summing to 32 min.", "PBEsol+U single point, 2 runs (5 atoms, 32 k-points, spin-polarised): 5 to 9 s each on 4 vCPUs (AMD EPYC).", "PBEsol+U search for the lowest filling of the orbitals (5 atoms, 32 k-points, spin-polarised, light settings): 68 s on 4 vCPUs (AMD EPYC).", "Together these used 8.8 vCPU-hours."]}}